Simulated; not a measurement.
{"formula": "SrCaRhSi", "space_group": "R3m", "property": "plasma frequency and Fermi velocity", "method": {"name": "r²SCAN+rVV10", "program": "The DFT code and BoltzTraP2 26.3.1", "known_error": "In our tests on 28 metals, its plasma frequencies missed the measured ones by 13% in the median and were mostly too high, most of all in the magnets Fe and FeSn, at 1.7 and 2.6 times the measured."}, "notes": ["BoltzTraP2 interpolated the bands from 1513 irreducible k-points. The sums over the Fermi surface are at 300 K, without spin–orbit coupling. The plasma frequency is Drude's, unscreened. All electrons are taken to have one mean free path λ, which isn't calculated. Correlations that make electrons heavier are left out."], "values": {"plasma_frequency_eV": 4.38, "rms_fermi_velocity_1e5_m_per_s": 5.27, "resistivity_times_mean_free_path_1e-16_ohm_m2": 14.4, "lowest_plasma_frequency_eV": 2.23, "highest_plasma_frequency_eV": 5.13, "resistivity_times_mean_free_path_along_best_axis_1e-16_ohm_m2": 10.9, "resistivity_times_mean_free_path_along_worst_axis_1e-16_ohm_m2": 41.6}, "structure": {"cell": {"a": 4.118, "c": 23.892}, "sites": [["Sr", "3a", 0, 0, 0], ["Ca", "3a", 0, 0, 0.1726], ["Rh", "3a", 0, 0, 0.424], ["Si", "3a", 0, 0, 0.7583]], "relaxed_in": "r²SCAN+rVV10", "starting_structure": "a calculated one from the Alexandria database"}, "ground_state": {"method": "r²SCAN+rVV10", "program": "dft", "energy_above_hull_meV_per_atom": 80, "magnetic_order": "none"}, "notes_on_the_results": {"notes": ["The plasma frequency is 5.13 eV in the ab plane and 2.23 along c, with a root mean square of 4.38. On their own k-mesh, these sums have 0.77 states per eV and atom at the Fermi level.", "The resistivity times λ is 10.9 × 10⁻¹⁶ Ω m² in the ab plane and 41.6 along c, with a harmonic mean of 14.4."]}, "run_times": {"this_property": ["r²SCAN+rVV10 single point with band energies, 2 runs (4 atoms, 400 k-points): 13 s (bands at 80 k-points) and 19 s (bands at 213 k-points) on 4 vCPUs (AMD EPYC).", "r²SCAN+rVV10 single point with band energies, 5 runs (4 atoms, 400 k-points): from 8 s (bands at 512 k-points) to 14 s (bands at 1,513 k-points) on 16 vCPUs (AMD EPYC), summing to 50 s.", "BoltzTraP2, band interpolation and Boltzmann transport, 4 runs (4 atoms, 3 bands): from 5 s (512 irreducible k-points) to 15 s (1,513 irreducible k-points) on 4 vCPUs (AMD EPYC), summing to 32 s.", "Together these used 18 vCPU-minutes."]}}